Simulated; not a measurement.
{"formula": "Ba2Zn4In3Ge", "space_group": "P-4m2", "property": "electric field gradients and quadrupole couplings", "method": {"name": "r²SCAN", "program": "dft", "known_error": "In our tests on 74 crystals, 83 quadrupole couplings of various elements lay typically 10% from the measured ones, and within 25% four times in five, though small ones can be far off."}, "notes": ["The gradients are for atoms at rest. Vzz is the tensor's principal value of largest size. A coupling is the size of eQVzz/h, for the isotope's tabulated quadrupole moment Q (Stone, IAEA, INDC(NDS)-0833, 2021). A site's number counts its element's sites in the structure's order.", "Spin–orbit coupling is left out, which can move the gradients at and beside In. In our tests it moved some heavy elements' by next to nothing, and Bi's in Bi₂Se₃ by over half."], "caution": "Some of these results are doubtful; see the notes after them.", "values": {"sites": {"Ba": {"Vzz_1e21_V_per_m2": 3.03, "asymmetry": 0.89, "isotope": "137Ba", "quadrupole_coupling_size_MHz": 17.3, "highest_NQR_line_MHz": 9.73}, "Zn1": {"Vzz_1e21_V_per_m2": -2.79, "asymmetry": 0.0, "isotope": "67Zn", "quadrupole_coupling_size_MHz": 8.24, "highest_NQR_line_MHz": 2.47}, "Zn2": {"Vzz_1e21_V_per_m2": -2.29, "asymmetry": 0.0, "isotope": "67Zn", "quadrupole_coupling_size_MHz": 6.77, "highest_NQR_line_MHz": 2.03}, "Zn3": {"Vzz_1e21_V_per_m2": 1.03, "asymmetry": 0.14, "isotope": "67Zn", "quadrupole_coupling_size_MHz": 3.04, "highest_NQR_line_MHz": 0.907}, "In1": {"Vzz_1e21_V_per_m2": -13.0, "asymmetry": 0.0, "Vzz_axis": "along c", "isotope": "115In", "quadrupole_coupling_size_MHz": 242, "highest_NQR_line_MHz": 40.3}, "In2": {"Vzz_1e21_V_per_m2": 1.2, "asymmetry": 0.24, "Vzz_axis": "along c (towards a neighbouring Zn)", "isotope": "115In", "quadrupole_coupling_size_MHz": 22.3, "highest_NQR_line_MHz": 3.7}, "Ge": {"Vzz_1e21_V_per_m2": -9.6, "asymmetry": 0.0, "isotope": "73Ge", "quadrupole_coupling_size_MHz": 45.5, "highest_NQR_line_MHz": 7.59}}}, "structure": {"cell": {"a": 4.667, "c": 11.346}, "sites": [["Ba", "2g", 0, 0.5, 0.2529], ["Zn", "1a", 0, 0, 0], ["Zn", "1b", 0.5, 0.5, 0], ["Zn", "2g", 0, 0.5, 0.6284], ["In", "1c", 0.5, 0.5, 0.5], ["In", "2g", 0, 0.5, 0.8718], ["Ge", "1d", 0, 0, 0.5]], "relaxed_in": "r²SCAN", "starting_structure": "a calculated one from the Alexandria database"}, "ground_state": {"method": "r²SCAN", "program": "dft", "energy_above_hull_meV_per_atom": 79, "magnetic_order": "none"}, "notes_on_the_results": {"notes": ["At In2, a coarser mesh of k-points changes the gradient by 13%.", "By Löwdin's projections, In1's p orbital along the axis of Vzz holds 0.97 electrons, and the two across it 0.72 each on average; In2's p orbital along the axis of Vzz holds 0.95 electrons, and the two across it 0.95 each on average. These counts move charge from anions to cations, so they compare only between sites with like neighbours, and to about 0.03 electron. In our tests such counts followed large changes of a gradient, but not always those of about 10%.", "At Ba, Zn1, Zn2, Zn3 and Ge, a coarser mesh of k-points may change the gradient by up to a quarter, or by 0.04 × 10²¹ V/m² where it is small.", "Where the asymmetry is near 1, Vzz's sign and axis say little."]}, "run_times": {"this_property": ["r²SCAN single point with electric field gradients, 2 runs (10 atoms): 17 s (768 k-points) and 33 s (1,620 k-points) on 16 vCPUs (AMD EPYC).", "r²SCAN single point (10 atoms, 384 k-points): 47 s on 4 vCPUs (AMD EPYC).", "Together these used 16 vCPU-minutes."]}}